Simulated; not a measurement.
{"formula": "Ag2BiAlS4", "space_group": "Pmn2_1", "property": "band gap under pressure", "method": {"name": "r²SCAN, from cells of slightly less and more volume with the shape and atoms relaxed, at 0 K", "program": "dft", "known_error": "In our tests of r²SCAN on nine mostly stiff crystals without moments, the gap's dE/d ln V was on average 1.0 eV from the measured one and its dE/dP 7 meV per GPa, though a soft crystal's error per GPa can be many times that."}, "notes": ["The slopes leave out spin–orbit coupling, which can change them.", "The remaining notes are on the crystal's structure and ground state.", "r²SCAN puts Cu's and Ag's filled d levels too high, so such a compound's gap is typically 0.6 to 1.1 eV too narrow, and can close.", "With spin–orbit coupling a gap in r²SCAN is usually too narrow, so it needn't be nearer the real one than the gap without."], "caution": "Some of these results are doubtful; see the notes after them.", "structure": {"cell": {"a": 8.925, "b": 6.715, "c": 6.375}, "sites": [["Ag", "4b", 0.2522, 0.1902, 0], ["Bi", "2a", 0, 0.2893, 0.4774], ["Al", "2a", 0, 0.6643, 0.9981], ["S", "2a", 0, 0.3439, 0.8862], ["S", "2a", 0, 0.6601, 0.3584], ["S", "4b", 0.2065, 0.8218, 0.8936]], "relaxed_in": "r²SCAN", "starting_structure": "a calculated one from the Alexandria database"}, "values": {"gap_slope_with_pressure_meV_per_GPa": null, "gap_slope_with_log_volume_eV": null, "least_direct_gap_slope_with_log_volume_eV": 2.31, "hydrostatic_bulk_modulus_GPa": 40.8}, "ground_state": {"method": "r²SCAN", "program": "dft", "energy_above_hull_meV_per_atom": 56, "band_gap_eV": 1.45, "band_gap_with_spin_orbit_eV": 1.2, "magnetic_order": "none"}, "notes_on_the_results": {"notes": ["With 2% less and more volume (steps of 0.02 in ln V), and the shape and atoms relaxed, the pressure changes by +0.84 and −0.79 GPa, which is a bulk modulus of 40.8 GPa. Each 1% of volume changes a by −0.13%, b by 0.71% and c by 0.43%.", "The r²SCAN gap changes by −74 meV when squeezed and by +61 meV when stretched. Those make no single slope, as the top of the valence bands moves to another k-point when stretched. The squeezed side alone gives a dE/d ln V of 3.70 eV and the stretched side 3.04, and neither counts as a result.", "The least direct gap changes by −47 meV when squeezed and by +45 meV when stretched, so its dE/d ln V is 2.31 eV and its dE/dP is −56.7 meV per GPa."]}, "run_times": {"this_property": ["r²SCAN relaxation in a fixed cell, 6 runs (16 atoms, 96 k-points): from 18 s (3 steps) to 47 s (6 steps) on 16 vCPUs (AMD EPYC), summing to 3.2 min.", "r²SCAN single point with band energies, 3 runs (16 atoms, 24 k-points): from 12 s to 15 s (both of those: bands at 49 k-points) on 16 vCPUs (AMD EPYC), summing to 41 s.", "Together these used 62 vCPU-minutes."]}}